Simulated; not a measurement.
{"formula": "V3AlC", "space_group": "Cmcm", "property": "electron–phonon coupling and superconductivity", "method": {"name": "An attempt at harmonic phonons and their coupling to the electrons by linear response in r²SCAN, without spin–orbit coupling, and then at the isotropic Eliashberg equations, with an assumed μ* of 0.13, the conventional value (arXiv:cond-mat/9604124), which we take at the phonons' root mean square energy", "program": "dft", "known_error": "In our tests on 39 superconductors it gave 0.3 to 5.5 times the measured transition temperature, and typically 1.3 times, on 20 its λ was typically 1.5 times the value inferred from experiment, and a few metals that hardly superconduct, or don't, got transitions of up to 12 K."}, "notes": ["Spin fluctuations are left out, and if they are strong here they would lower the transition, or remove it.", "In our test, V and two compounds of Ni got three to five times their measured transitions, and other crystals that are rich in V, Cr or Ni may too."], "caution": "Some of these results are doubtful; see the notes after them.", "structure": {"cell": {"a": 2.92, "b": 10.242, "c": 8.147}, "sites": [["V", "4c", 0, 0.0357, 0.25], ["V", "8f", 0, 0.3701, 0.0285], ["Al", "4c", 0, 0.7511, 0.25], ["C", "4a", 0, 0, 0]], "relaxed_in": "r²SCAN", "starting_structure": "a guess, made by putting other elements into a known structure and scaling its cell"}, "values": {"electron_phonon_coupling_lambda": null, "superconducting_temperature_K": null}, "ground_state": {"method": "r²SCAN", "program": "dft", "energy_above_hull_meV_per_atom": 68, "magnetic_order": "antiferromagnetic"}, "notes_on_the_results": {"notes": ["No value is given. The ground state has moments, which a run in PBEsol didn't keep, and this calculation is of the crystal without them.", "The run's numbers follow all the same. They may be far off.", "The DFT code relaxed the crystal again in r²SCAN, where its volume is 0.3% smaller. Linear response gave its harmonic phonons and their coupling to the electrons, on a mesh that stands for a supercell 12 Å wide. The electrons' smearing of 0.4 eV, with which the phonons were calculated, can hide a weak charge-density wave. For the sums over the Fermi surface, the phonons and their coupling were interpolated onto a much denser mesh.", "Coupling: λ = 0.54, with 0.69 states per eV per atom at r²SCAN's Fermi level. The density of states is averaged over much less than 0.1 eV, and a mean over that range differs from it. The phonons that couple have a logarithmic mean of 20.8 meV and a root mean square of 28.7 meV, so λ⟨ω²⟩ = 442 meV². That product goes inversely as the mass of the atoms that move, so it weighs light atoms most, and compares the strength of scattering only between crystals of like masses. The highest phonon is 92.0 meV.", "Phonons under 22.3 meV give half of λ. By wavevector, the 34% of the zone that couples most strongly gives half. The three lowest of the 30 branches give 36%. By the atoms that move, V gives 0.43, Al gives 0.08 and C gives 0.03.", "Transition: the isotropic Eliashberg equations give 2.2 K with an assumed repulsion of μ* = 0.13 at the phonons' root mean square energy, 3.5 K with 0.10 and 1.2 K with 0.16. McMillan's formula gives 2.5 K, and Allen and Dynes's 2.6 K.", "The anisotropic equations, which let the gap vary over the Fermi surface as it can in a clean crystal, and follow the density of states away from the Fermi level, give 3.4 K. At a quarter of that temperature, the middle 90% of the states at the Fermi level have gaps of 0.25 to 0.71 meV, a spread of 104% of their mean.", "The coupling makes the electrons 1 + λ = 1.54 times as heavy, and with that their heat capacity over the temperature is γ = 12.58 mJ/(mol K²) per formula unit. The bands alone give a plasma energy of E = 3.2 eV and a Fermi speed of v = 0.26 × 10⁶ m/s, in the mean over directions. Without defects, the London penetration depth is then ħc√(1 + λ)/E = 77 nm. Mitrović's fit gives a superconducting gap of Δ = 0.332 meV for the isotropic transition, and so a coherence length of ħv/(πΔ(1 + λ)) = 107 nm.", "With an eighth of the points on the mesh for the Fermi surface, λ comes out within 1%, and the transition within 0.1 K. The full mesh's density of states is within 3% of the converged one. The phonons' own mesh wasn't refined. At q = (0, 0, 0.5), q = (0, 1, 0.5) and q = (0.5, 0.5, 0) in the reciprocal axes of the cell that is given, where a distortion would double the primitive cell, the phonons are merely interpolated, so an instability there could be missed.", "The remaining notes are on the crystal's structure and ground state.", "Only some starts reach its moments, and DFT often gives such a metal moments that the real one lacks, so this one's may not be real."]}, "run_times": {"this_property": ["r²SCAN single point, 2 runs (10 atoms): 14 s (96 k-points) and 32 s (800 k-points) on 4 vCPUs (Intel Xeon).", "r²SCAN relaxation (10 atoms, 432 k-points, 6 steps): 13 s on 16 vCPUs (Intel Xeon).", "r²SCAN DFPT electron–phonon coupling with its ground state, Boltzmann resistivity and Eliashberg equations (10 atoms, 324 k-points, 12-point q-mesh, 6,144-point fine k- and q-mesh): 3.8 h on 60 vCPUs (Intel Xeon).", "Together these used 229 vCPU-hours."]}}